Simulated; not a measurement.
{"formula": "La4Ge3", "space_group": "I-43d", "property": "surface energy and work function", "of": {"face": "(1 1 0)", "termination": "half a plane of La, with LaGe at 0.85 Å beneath it as cut"}, "method": {"name": "r²SCAN on a slab", "program": "dft", "known_error": "In our r²SCAN tests, work functions were 0.2 eV too low on average and up to 0.7 (37 faces of 16 crystals), and five elements' mean surface energies within 21% of measurement; compounds' are untested."}, "notes": ["The surface stress is rough: in our test on one face of a metal, it went from 0.8 to 1.9 N/m with the mesh and the thickness.", "The cut leaves half of one plane on each side, and a face that ends in a whole plane can have very different values.", "The cut breaks 19.2 La–Ge (3.08 to 3.44 Å) and 4.8 La–La (3.68 Å) bonds per nm², for the two new faces together.", "The slab is bare and stoichiometric. A learned potential (PET-OMat) chose its cut and starting positions, from which r²SCAN relaxed it. A reconstruction may have been missed, and no other thickness was tried."], "caution": "Some of these results are doubtful; see the notes after them.", "structure": {"cell": {"a": 9.397}, "sites": [["La", "16c", 0.0656, 0.0656, 0.0656], ["Ge", "12a", 0.375, 0, 0.25]], "relaxed_in": "r²SCAN", "starting_structure": "a calculated one from the Open Quantum Materials Database", "slab": {"atoms": 56, "thickness_A": 13.3, "surface_cell": {"a": 8.14, "b": 15.58, "gamma": 100.0}}}, "values": {"surface_energy_J_per_m2": 1.2, "work_function_eV": 2.72, "tensile_surface_stress_averaged_over_directions_N_per_m": 0.9, "outer_atoms_move_out_from_slab_middle_A": {"La": -0.24}}, "ground_state": {"method": "r²SCAN", "program": "dft", "energy_above_hull_meV_per_atom": 0, "magnetic_order": "none"}, "notes_on_the_results": {"notes": ["Relaxing forms new Ge–Ge bonds of 2.60 Å.", "It moves Ge atoms by up to 1.8 Å, so the values are of a face that has rearranged, and may no longer end as it was cut.", "Another cut of this face gives 1.12 J/m², as the mean of its two sides.", "Another cut of this face gives 1.08 J/m², as the mean of its two sides.", "The remaining notes are on the crystal's structure and ground state.", "The ground state's bands, in r²SCAN, touch or overlap only slightly, and that functional can close a real gap."]}, "run_times": {"this_property": ["The learned potential PET-OMat, first guess at the structure, which DFT may not use (14 atoms): 10 s on 4 vCPUs (AMD EPYC).", "The learned potential PET-OMat, screening and relaxations of candidate slabs, 3 runs (at most 112 atoms): from 61 s (1 face) to 2.6 min (8 faces) on 16 vCPUs, summing to 5.6 min.", "r²SCAN relaxation in a fixed cell, 7 runs (cell with vacuum): from 1.8 min (42 atoms, 15 k-points, 5 steps) to 5.0 min (56 atoms, 15 k-points, 5 steps) on 16 vCPUs (AMD EPYC), summing to 19 min.", "r²SCAN single point, 9 runs: from 1.9 min (42 atoms, 36 k-points, cell with vacuum) to 4.7 min (56 atoms, 28 k-points, cell with vacuum) on 16 vCPUs (AMD EPYC), summing to 25 min.", "r²SCAN single point, 2 runs (14 atoms): 3.0 min (490 k-points) and 3.3 min (504 k-points) on 4 vCPUs (AMD EPYC).", "Together these used 13 vCPU-hours.", "These runs were for 7 cuts of its faces together."]}}